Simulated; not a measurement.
{"formula": "Li2SrGeS4", "space_group": "I-42m", "property": "point defect", "of": {"defect": "S vacancy"}, "method": {"name": "DD-RSH-CAM supercell at one k-point, with the atoms held where r²SCAN left them after a search in PBEsol, and corrected for its size", "program": "VASP 6.6.1, with our DFT code for the band gap and the permittivities, and pydefect 0.10.1 for the correction", "known_error": "Seven anion vacancies' levels were 0.2 eV from measured ones on average."}, "notes": ["Charges from +2 to 0 were calculated, in a supercell of 48 atoms whose images lie 10.2 Å apart. There, at one mean-value k-point, away from Γ, VASP relaxed seven defect structures with PBEsol, and then, with r²SCAN, the best at each charge that the defect held. A relaxation stops, often at its first step in the second functional, once it is predicted to gain under 4 meV more in the first or 8 meV in the second, and that gain is counted. One that runs out of steps may have up to 50 meV left. The size correction (after Kumagai and Oba) uses a static permittivity of 8.7 to 9.9 by axis.", "The remaining notes are on the crystal's structure and ground state.", "The gap in r²SCAN is typically 20 to 30% too narrow, by our tests."], "caution": "Some of these results are doubtful; see the notes after them.", "structure": {"cell": {"a": 6.56, "c": 7.822}, "sites": [["Li", "4d", 0, 0.5, 0.25], ["Sr", "2a", 0, 0, 0], ["Ge", "2b", 0, 0, 0.5], ["S", "8i", 0.1959, 0.1959, 0.3379]], "relaxed_in": "r²SCAN", "starting_structure": "a measured one from the Crystallography Open Database"}, "values": {"host_band_gap_eV": 4.13, "stable_charges": [2, 1, 0], "further_charges_may_be_stable": true, "transition_levels": [{"charges": "+2/+1", "above_valence_band_eV": 1.59, "below_conduction_band_eV": 2.54}, {"charges": "+1/0", "above_valence_band_eV": 1.73, "below_conduction_band_eV": 2.4}]}, "ground_state": {"method": "r²SCAN", "program": "our DFT code", "energy_above_hull_meV_per_atom": 0, "magnetic_order": "none"}, "notes_on_the_results": {"notes": ["VASP then ran DD-RSH-CAM on three of the defect's structures and on the perfect cell, with the atoms held. Those are the states that were stable in r²SCAN or might become so, and the hybrid hasn't tested any other charge. The valence-band top is the perfect cell's highest level, moved by r²SCAN's step from its k-point to the true top, and the gap of 4.1 eV is DD-RSH-CAM's by our DFT code. DD-RSH-CAM's share of exact exchange falls from 100% at short range to 22% at long range, which is the inverse of the crystal's electronic permittivity, and is half way between at 0.4 Å.", "As the Fermi level rises through the gap, the defect's charge goes from +2 to +1, then 0. (+2/+1) lies 1.59 eV above the valence-band top and 2.54 eV below the conduction-band bottom. (+1/0) lies 1.73 eV above the valence-band top and 2.40 eV below the conduction-band bottom. No negative state was found to be stable in the gap.", "Counting from the valence-band top, the study from r²SCAN's energies, in HSE06's gap of 3.2 eV, has (+2/+1) at 0.90 eV; (+1/0) at 1.11 eV. That puts (+2/+1) 2.34 eV and (+1/0) 2.13 eV below HSE06's conduction-band bottom.", "At a charge of +2, its nearest Ge (at first 2.22 Å away) moves about 0.7 Å outwards, and its 2 nearest Li (at first 2.47 Å away) move about 0.35 Å outwards. At a charge of +1, with one unpaired electron and 47% of the atoms' spin on one Ge, its nearest Ge (at first 2.22 Å away) moves about 0.05 Å inwards, and its 2 nearest Li (at first 2.47 Å away) move about 0.25 Å outwards. At a charge of 0, its nearest Ge (at first 2.22 Å away) moves about 0.45 Å inwards, and its 2 nearest Li (at first 2.47 Å away) move about 0.15 Å outwards.", "No run was made at a negative charge, since the search stops where PBEsol shows no level of the defect's own for more electrons, so such a state isn't ruled out.", "The charge +1 is stable by only 0.07 eV, which is within this method's error, so it may not be stable at all."]}, "run_times": {"this_property": ["Our DFT code, r²SCAN DFPT permittivity and Born charges with their ground state (8 atoms, 5×5×5 k-mesh, further k-points of its own for the field's response): 10 s on 16 vCPUs (AMD EPYC).", "Our DFT code, RPA@r²SCAN dielectric matrix at one q-point with its ground state (8 atoms, 4 k-points, 702 empty bands, 150 eV screening cutoff): 6 s on 16 vCPUs (AMD EPYC).", "Our DFT code, DD-RSH-CAM single point (8 atoms, 75 k-points): 14 s on 16 vCPUs (AMD EPYC).", "Our DFT code, DD-RSH-CAM's screened stand-in single point with band energies (8 atoms, 75 k-points, bands at 3 k-points): 24 s on 16 vCPUs (AMD EPYC).", "Our DFT code, r²SCAN single point (8 atoms, 75 k-points): 6 s on 4 vCPUs (Intel Xeon).", "Our DFT code, HSE06 single point with band energies (8 atoms, 75 k-points, bands at 3 k-points): 24 s on 16 vCPUs (AMD EPYC).", "Our DFT code, r²SCAN single point with band energies (8 atoms, 5×5×5 k-mesh, bands at 4 k-points): 5 s on 4 vCPUs (Intel Xeon).", "Our DFT code, r²SCAN DFPT Γ-point phonons, permittivity and Born charges with their ground state (8 atoms, 5×5×5 k-mesh, further k-points of its own for the field's response): 18 s on 16 vCPUs (AMD EPYC).", "pydefect, finite-size charge corrections, 8 runs: 2 to 3 s each on 4 vCPUs, summing to 23 s.", "Its runs, timed or not, include those on the perfect crystal, and the semilocal search for the defect's structures."]}}